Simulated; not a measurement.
{"formula": "RbSr(BH4)3", "space_group": "Pna2_1", "property": "lattice thermal conductivity", "of": {"temperature_K": 600}, "method": {"name": "the phonons' Boltzmann equation by relaxation times, with three-phonon and isotope scattering, and wave-like tunnelling between branches, on forces from r²SCAN", "program": "The DFT code and phono3py 4.13, with our own scripts for the force constants", "known_error": "In our tests near 300 K, some in PBEsol, crystals that were too anharmonic for this method or had imaginary modes came out at 0.3 to 4 times the measured value."}, "notes": ["The crystal is taken as perfectly ordered, and any mixing of its elements on one kind of site, as in a solid solution, would usually lower the conductivity, and greatly if their masses differ widely.", "Hydrogen's zero-point motion is large, and its effect on the force constants is left out.", "Wavevectors q are in the reciprocal axes of the conventional cell.", "The remaining notes are on the crystal's structure and ground state.", "The gap in r²SCAN is typically 20 to 30% too narrow, by our tests."], "caution": "Some of these results are doubtful; see the notes after them.", "structure": {"cell": {"a": 8.123, "b": 8.008, "c": 11.738}, "sites": [["Rb", "4a", 0.027, -0.0032, -0.052], ["Sr", "4a", 0.022, 0.4949, 0.2047], ["B", "4a", 0.0325, 0.5661, 0.4587], ["B", "4a", 0.1644, 0.1765, 0.6714], ["B", "4a", 0.3083, 0.6892, 0.7482], ["H", "4a", 0.062, 0.3468, 1.0139], ["H", "4a", 0.0211, 0.1989, 0.6452], ["H", "4a", 0.1359, 0.5023, 0.5204], ["H", "4a", 0.1035, 0.654, 0.3892], ["H", "4a", -0.0467, 0.4549, 0.4141], ["H", "4a", 0.0478, 0.1782, 0.2191], ["H", "4a", 0.2949, 0.791, 0.8256], ["H", "4a", 0.226, 0.7346, 0.6668], ["H", "4a", 0.2193, 0.2935, 0.726], ["H", "4a", 0.2524, 0.6582, 0.0852], ["H", "4a", 0.1702, 0.0503, 0.7293], ["H", "4a", 0.2336, 0.053, 0.2827]], "relaxed_in": "r²SCAN", "starting_structure": "a calculated one from the Materials Project"}, "values": {"conductivity_W_per_m_K": null}, "ground_state": {"method": "r²SCAN", "program": "dft", "energy_above_hull_meV_per_atom": 0, "magnetic_order": "none"}, "notes_on_the_results": {"notes": ["The conductivity isn't settled, since the fitted force constants give imaginary phonons, among them one of 23i cm⁻¹ at q = (1/2, 1/2, 0) (in the Brillouin zone of Pna2_1), with 55% of its kinetic energy on Rb, 18% on H, 14% on B and 14% on Sr, so the crystal may be unstable at 0 K in this method, though the error from the fit or the k-points can be as large in a soft mode.", "With the imaginary modes simply left out, phono3py gives 1.9 W/(m K) at 600 K, as a mean over directions, with principal values from 1.7 to 2.0. That is by relaxation times and tunnelling, and without four-phonon scattering. It may be far off, and counts as no value. In our test in DFT, five real crystals with modes of up to 110i cm⁻¹ came out at 0.3 to 1.9 times their measured conductivities.", "Its harmonic spectrum, by frozen waves, leaves it unsettled whether any mode is imaginary. The lowest came out at 28i cm⁻¹ at q = (1/2, 1/2, 0).", "The remaining notes are on the crystal's structure and ground state.", "The crystal's relaxation moved far from the starting structure."]}, "run_times": {"this_property": ["Drawing of randomly displaced supercells: 20 s on 4 vCPUs (AMD EPYC).", "r²SCAN single point, 74 runs: from 11 s (204 atoms, 4 k-points) to 2.1 min (340 atoms, 2×2×2 k-mesh) on 16 vCPUs, summing to 44 min.", "r²SCAN DFPT permittivity and Born charges with their ground state (68 atoms, 18 k-points, further k-points of its own for the field's response): 20 s on 16 vCPUs (AMD EPYC).", "phono3py, harmonic phonons, after a fit of force constants to given forces (68 atoms, 75 q-points): 26 min on 32 vCPUs (Intel Xeon).", "phono3py, phonon Boltzmann transport by relaxation times with three-phonon scattering, after a fit of force constants to given forces (68 atoms, 75 q-points): 30 min on 32 vCPUs (AMD EPYC).", "Together these used 41 vCPU-hours."]}}